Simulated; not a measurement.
{"series": "Core levels of the products of the adsorption of Br2 on the close-packed faces of bare metals", "what_changes": "the metal", "about": "These values are gathered from the members' own records, and the series may have further members that aren't given here. A pair of members is compared in the methods that have both. The methods disagree on it if two put it in opposite orders, each by more than any stated margin, and it's otherwise too close to tell if one is within that margin. Signs are counted likewise. A percentage is null where the mean size is within the margin. Agreement between methods doesn't show that they're right.", "quantities": [{"quantity": "Br 3d5/2 binding energy from the Fermi level, in eV", "methods_and_checks": ["Plane-wave PAW DFT in VASP 6.6.1, as the difference of total energies with and without a core hole, corrected on a surface for the hole's periodic images. Each functional takes the same structure, which r²SCAN+rVV10 in our DFT code relaxed, mostly from a learned potential's proposal. Each element's binding energies are tied to one measured line, so the functionals' agreement on their size shows little, and it's their changes between members that test them. The runs have a frozen core, and on our test molecules r²SCAN's 2p shifts of Al, Si, P and S were on average 6 to 7% larger than all-electron PySCF's, by up to 0.6 eV, and some metals' were off by as large a share or more. A small shift whose initial- and final-state parts nearly cancel can be off by a larger one. A member with unlike atoms of an element gives the sort that its note names. Unless the quantity names an element, that atom can be of another element from one member to the next, as the one that binds comes first. Outside metals each face has its own zero, its vacuum level, so a change of binding energy between faces includes that of their potentials, and spectra wouldn't show it as it stands. Members can differ in their site and coverage, and their own records have the known errors."], "members": [{"member": "bare Co(0001)", "note": "3d5/2 of Br, bonded to 3 Co of the surface", "r²SCAN": 69.03, "RPBE": 69.12, "PBEsol": 69.09}, {"member": "bare Cu(111)", "note": "3d5/2 of Br, bonded to 3 Cu of the surface", "r²SCAN": 68.71, "RPBE": 68.82, "PBEsol": 68.78}, {"member": "bare Mo(110)", "note": "3d5/2 of Br, bonded to 3 Mo of the surface", "r²SCAN": 69.64, "RPBE": 69.71, "PBEsol": 69.7}, {"member": "bare Ru(0001)", "note": "3d5/2 of Br, bonded to 3 Ru of the surface", "r²SCAN": 69.28, "RPBE": 69.39, "PBEsol": 69.39}, {"member": "bare Rh(111)", "note": "3d5/2 of Br, bonded to 3 Rh of the surface", "r²SCAN": 69.04, "RPBE": 69.15, "PBEsol": 69.15}, {"member": "bare W(110)", "note": "3d5/2 of Br, bonded to 3 W of the surface; its sort is unchecked against measurements", "r²SCAN": 69.83, "RPBE": 69.91, "PBEsol": 69.89}, {"member": "bare Ir(111)", "note": "3d5/2 of Br, bonded to 3 Ir of the surface", "r²SCAN": 69.24, "RPBE": 69.36, "PBEsol": 69.36}], "agreement": {"margin": 0.1, "all methods": {"on_each_member's_sign": {"agree": 7, "disagree": 0}, "on_each_pair's_order": {"agree": 19, "disagree": 0, "too_close_to_tell": 2}}, "RPBE against r²SCAN": {"on_each_member's_sign": {"agree": 7, "disagree": 0}, "on_each_pair's_order": {"agree": 19, "disagree": 0, "too_close_to_tell": 2}, "mean_difference": 0.0986, "mean_absolute_difference_as_percent_of_the_mean_size": 0.1, "mean_absolute_difference_in_changes_between_members_as_percent_of_their_mean_size": 4.8}, "PBEsol against r²SCAN": {"on_each_member's_sign": {"agree": 7, "disagree": 0}, "on_each_pair's_order": {"agree": 19, "disagree": 0, "too_close_to_tell": 2}, "mean_difference": 0.0843, "mean_absolute_difference_as_percent_of_the_mean_size": 0.1, "mean_absolute_difference_in_changes_between_members_as_percent_of_their_mean_size": 6.8}}}, {"quantity": "shift from free Br2's Br bonded to Br, in eV", "methods_and_checks": ["Plane-wave PAW DFT in VASP 6.6.1, as the difference of total energies with and without a core hole, corrected on a surface for the hole's periodic images. Each functional takes the same structure, which r²SCAN+rVV10 in our DFT code relaxed, mostly from a learned potential's proposal. Each element's binding energies are tied to one measured line, so the functionals' agreement on their size shows little, and it's their changes between members that test them. The runs have a frozen core, and on our test molecules r²SCAN's 2p shifts of Al, Si, P and S were on average 6 to 7% larger than all-electron PySCF's, by up to 0.6 eV, and some metals' were off by as large a share or more. A small shift whose initial- and final-state parts nearly cancel can be off by a larger one. A member with unlike atoms of an element gives the sort that its note names. Unless the quantity names an element, that atom can be of another element from one member to the next, as the one that binds comes first. Outside metals each face has its own zero, its vacuum level, so a change of binding energy between faces includes that of their potentials, and spectra wouldn't show it as it stands. Members can differ in their site and coverage, and their own records have the known errors."], "members": [{"member": "bare Co(0001)", "note": "3d5/2 of Br, bonded to 3 Co of the surface; counted from free Br2's Br bonded to Br", "r²SCAN": -3.43, "RPBE": -3.49, "PBEsol": -3.27}, {"member": "bare Cu(111)", "note": "3d5/2 of Br, bonded to 3 Cu of the surface; counted from free Br2's Br bonded to Br", "r²SCAN": -3.91, "RPBE": -3.97, "PBEsol": -3.76}, {"member": "bare Mo(110)", "note": "3d5/2 of Br, bonded to 3 Mo of the surface; counted from free Br2's Br bonded to Br", "r²SCAN": -3.2, "RPBE": -3.24, "PBEsol": -3.03}, {"member": "bare Ru(0001)", "note": "3d5/2 of Br, bonded to 3 Ru of the surface; counted from free Br2's Br bonded to Br", "r²SCAN": -3.14, "RPBE": -3.14, "PBEsol": -2.91}, {"member": "bare Rh(111)", "note": "3d5/2 of Br, bonded to 3 Rh of the surface; counted from free Br2's Br bonded to Br", "r²SCAN": -3.3, "RPBE": -3.28, "PBEsol": -3.03}, {"member": "bare W(110)", "note": "3d5/2 of Br, bonded to 3 W of the surface; counted from free Br2's Br bonded to Br; its sort is unchecked against measurements", "r²SCAN": -2.73, "RPBE": -2.8, "PBEsol": -2.66}, {"member": "bare Ir(111)", "note": "3d5/2 of Br, bonded to 3 Ir of the surface; counted from free Br2's Br bonded to Br", "r²SCAN": -2.66, "RPBE": -2.68, "PBEsol": -2.47}], "agreement": {"margin": 0.1, "all methods": {"on_each_member's_sign": {"agree": 7, "disagree": 0}, "on_each_pair's_order": {"agree": 18, "disagree": 0, "too_close_to_tell": 3}}, "RPBE against r²SCAN": {"on_each_member's_sign": {"agree": 7, "disagree": 0}, "on_each_pair's_order": {"agree": 18, "disagree": 0, "too_close_to_tell": 3}, "mean_difference": -0.0329, "mean_absolute_difference_as_percent_of_the_mean_size": 1.2, "mean_absolute_difference_in_changes_between_members_as_percent_of_their_mean_size": 8.1}, "PBEsol against r²SCAN": {"on_each_member's_sign": {"agree": 7, "disagree": 0}, "on_each_pair's_order": {"agree": 18, "disagree": 0, "too_close_to_tell": 3}, "mean_difference": 0.177, "mean_absolute_difference_as_percent_of_the_mean_size": 5.5, "mean_absolute_difference_in_changes_between_members_as_percent_of_their_mean_size": 14.9}}}, {"quantity": "shift from the substrate's own line, of a surface atom that the species has changed, in eV", "methods_and_checks": ["Plane-wave PAW DFT in VASP 6.6.1, as the difference of total energies with and without a core hole, corrected on a surface for the hole's periodic images. Each functional takes the same structure, which r²SCAN+rVV10 in our DFT code relaxed, mostly from a learned potential's proposal. Each element's binding energies are tied to one measured line, so the functionals' agreement on their size shows little, and it's their changes between members that test them. The runs have a frozen core, and on our test molecules r²SCAN's 2p shifts of Al, Si, P and S were on average 6 to 7% larger than all-electron PySCF's, by up to 0.6 eV, and some metals' were off by as large a share or more. A small shift whose initial- and final-state parts nearly cancel can be off by a larger one. A member with unlike atoms of an element gives the sort that its note names. Unless the quantity names an element, that atom can be of another element from one member to the next, as the one that binds comes first. Outside metals each face has its own zero, its vacuum level, so a change of binding energy between faces includes that of their potentials, and spectra wouldn't show it as it stands. Members can differ in their site and coverage, and their own records have the known errors."], "members": [{"member": "bare Co(0001)", "note": "2p3/2 of surface Co bonded to 9 Co, and to Br of the species; its own record has a doubt", "r²SCAN": -0.15, "RPBE": -0.2, "PBEsol": -0.21}, {"member": "bare Cu(111)", "note": "2p3/2 of surface Cu bonded to 9 Cu, and to Br of the species", "r²SCAN": -0.19, "RPBE": -0.19, "PBEsol": -0.19}, {"member": "bare Mo(110)", "note": "3d5/2 of surface Mo bonded to 10 Mo, and to Br of the species", "r²SCAN": -0.17, "RPBE": -0.19, "PBEsol": -0.19}, {"member": "bare Ru(0001)", "note": "3d5/2 of surface Ru bonded to 9 Ru, and to Br of the species", "r²SCAN": -0.32, "RPBE": -0.3, "PBEsol": -0.28}, {"member": "bare Rh(111)", "note": "3d5/2 of surface Rh bonded to 9 Rh, and to Br of the species", "r²SCAN": -0.34, "RPBE": -0.34, "PBEsol": -0.33}, {"member": "bare W(110)", "note": "4f7/2 of surface W bonded to 10 W, and to Br of the species; its sort is unchecked against measurements", "r²SCAN": -0.15, "RPBE": -0.15, "PBEsol": -0.14}, {"member": "bare Ir(111)", "note": "4f7/2 of surface Ir bonded to 9 Ir, and to Br of the species", "r²SCAN": -0.36, "RPBE": -0.35, "PBEsol": -0.34}], "agreement": {"margin": 0.1, "all methods": {"on_each_member's_sign": {"agree": 7, "disagree": 0}, "on_each_pair's_order": {"agree": 9, "disagree": 0, "too_close_to_tell": 12}}, "RPBE against r²SCAN": {"on_each_member's_sign": {"agree": 7, "disagree": 0}, "on_each_pair's_order": {"agree": 11, "disagree": 0, "too_close_to_tell": 10}, "mean_difference": -0.00571, "mean_absolute_difference_as_percent_of_the_mean_size": 6.0, "mean_absolute_difference_in_changes_between_members_as_percent_of_their_mean_size": 23.3}, "PBEsol against r²SCAN": {"on_each_member's_sign": {"agree": 7, "disagree": 0}, "on_each_pair's_order": {"agree": 9, "disagree": 0, "too_close_to_tell": 12}, "mean_difference": 0.0, "mean_absolute_difference_as_percent_of_the_mean_size": 9.5, "mean_absolute_difference_in_changes_between_members_as_percent_of_their_mean_size": 33.6}}}]}